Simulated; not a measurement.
{"formula": "Sc2AuGa3", "space_group": "Pmm2", "property": "relaxed structure and formation energy", "method": {"name": "r²SCAN", "program": "our DFT code", "known_error": "On alloys and other crystals with few anions or none in our tests, it missed measured formation enthalpies by 0.05 eV per atom and volumes by 1.5% on average. Its competing phases and elements may have used any of our builds. Put on one zero, their energies agreed within 0.13 meV per atom in nine of ten, but about one magnetic run in fifty ended in another state."}, "notes": ["A learned potential took the relaxation's first steps, and DFT finished it. No distortion of lower symmetry was looked for, except any that an order of spins or orbitals brings, so the crystal may be unstable against one.", "The values with spin–orbit coupling rest on a further run, with no atom moved and the spins started along c. All the others leave it out. In our tests on six compounds, our DFT code and VASP differed by 0.01 eV per atom on average in the coupling's effect on the formation energy.", "The hull is built from a list of measured and predicted phases of these elements, in the same method. Most of those were relaxed by a learned potential and then loosely by DFT, which in a few left the potential's cell as it was.", "In our tests the cohesive energies of 22 transition metals missed by 0.4 eV per atom on average, and a compound carries its elements' errors in proportion.", "The states at the Fermi level are averaged over about 0.1 eV.", "A label such as Sc1 counts that element's sites, in the structure's order.", "The formation energy is relative to hcp Sc (ferromagnetic in r²SCAN, unlike the real metal; the moments lower that metal by about 40 meV per Sc atom), fcc Au and α-Ga."], "caution": "Some of these results are doubtful; see the notes after them.", "values": {"formation_energy_eV_per_atom": -0.702, "energy_above_hull_meV_per_atom": 32, "cohesive_energy_eV_per_atom": 4.03, "band_gap_eV": 0.0, "states_at_fermi_level_per_eV_per_atom": 0.51, "unenhanced_sommerfeld_coefficient_mJ_per_K2_per_mol_of_atoms": 1.2, "density_g_per_cm3": 7.66, "volume_Å3_per_atom": 17.93, "magnetic_order": "ferromagnetic", "kind_of_order_is_decided_in_this_method": false, "net_moment_μB_per_formula_unit": 0.21, "formation_energy_with_spin_orbit_eV_per_atom": -0.715, "band_gap_with_spin_orbit_eV": 0.0, "dimensions_of_bonding": 3, "is_polar": true, "nearest_neighbours_Å": {"Ga–Ga": 2.49, "Au–Ga": 2.53, "Sc–Ga": 2.95}, "neighbours": {"Sc1": "10 Ga (2 at 2.95, 4 at 2.99 and 4 at 3.01 Å), 2 Au at 3.01 Å and 2 Sc at 3.27 Å", "Sc2": "8 Ga (2 at 2.97, 4 at 3.00 and 2 at 3.03 Å), 4 Au at 3.02 Å and 2 Sc at 3.27 Å", "Au": "3 Ga at 2.53 Å, 6 Sc (2 at 3.01 and 4 at 3.02 Å) and 2 Au at 3.27 Å", "Ga1": "2 Ga at 2.51 Å, 1 Au at 2.53 Å and 6 Sc (2 at 2.95 and 4 at 3.00 Å)", "Ga2": "3 Ga (1 at 2.49 and 2 at 2.51 Å) and 6 Sc (2 at 2.97 and 4 at 2.99 Å)", "Ga3": "1 Ga at 2.49 Å, 2 Au at 2.53 Å and 6 Sc (4 at 3.01 and 2 at 3.03 Å)"}, "lowest_mixture_of_other_formulas": [{"formula": "Sc3AuGa5", "space_group": "P-62m", "share_of_atoms": 0.75, "formation_energy_eV_per_atom": -0.69, "structure_is_by_analogy": true}, {"formula": "ScAuGa", "space_group": "Imm2", "share_of_atoms": 0.25, "formation_energy_eV_per_atom": -0.805, "structure_is_by_analogy": true}], "energy_above_that_mixture_meV_per_atom": 17}, "structure": {"cell": {"a": 3.271, "b": 4.373, "c": 7.523}, "sites": [["Sc", "1a", 0, 0, 0], ["Sc", "1b", 0, 0.5, 0.4927], ["Au", "1c", 0.5, 0, 0.6634], ["Ga", "1c", 0.5, 0, 0.3269], ["Ga", "1d", 0.5, 0.5, 0.163], ["Ga", "1d", 0.5, 0.5, 0.8323]], "relaxed_in": "r²SCAN", "before_relaxation": {"source": "a guess, made by putting other elements into another crystal's structure, and relaxing or resizing it with learned potentials", "space_group": "Pmm2", "cell": {"a": 3.272, "b": 4.368, "c": 7.523}, "sites": [["Sc", "1a", 0, 0, 0], ["Sc", "1b", 0, 0.5, 0.4952], ["Au", "1c", 0.5, 0, 0.6631], ["Ga", "1c", 0.5, 0, 0.3264], ["Ga", "1d", 0.5, 0.5, 0.1637], ["Ga", "1d", 0.5, 0.5, 0.8342]]}}, "notes_on_the_results": {"notes": ["Its moments are too faint for the states to be ranked, so the kind of order isn't decided.", "The crystal lies 32 meV per atom above another structure of this formula, one built by analogy with a form of Lu₂CuGa₃, in space group P3m1. That structure has a formation energy of −0.734 eV per atom and 18.3 Å³ per atom, and is listed with 6 atoms in its primitive cell. On its own mesh of k-points, that structure's gap is zero in r²SCAN.", "The relaxed crystal is itself among the listed phases, one built by analogy with a form of Sc₂CuGa₃.", "DFT often gives a metal weak moments that the real one lacks, so this one's may not be real.", "Its states at the Fermi level have no value with spin–orbit coupling, since the ground state and the further runs with it and without it don't all have the same net moment, which may or may not be the coupling's doing."]}, "run_times": {"relaxation_and_ground_state": ["The learned potential PET-MAD, first guess at the structure, which DFT may not use (6 atoms): 8 s on 4 vCPUs (AMD EPYC).", "Our DFT code, r²SCAN single point, 11 runs: from 8 s (6 atoms, 288 k-points, light settings) to 55 s (6 atoms, 840 k-points, spin-polarised) on 4 vCPUs (AMD EPYC), summing to 4.4 min.", "Our DFT code, r²SCAN single point, 2 runs (12 atoms, 144 k-points, spin-polarised, light settings): 14 to 17 s each on 16 vCPUs (AMD EPYC).", "Our DFT code, r²SCAN relaxation, 2 runs (6 atoms, spin-polarised): 20 s (336 k-points, 5 steps) and 28 s (840 k-points, 4 steps) on 16 vCPUs (AMD EPYC).", "Our DFT code, r²SCAN single point with band energies (6 atoms, 840 k-points, bands at 338 k-points, spin-polarised): 27 s on 16 vCPUs (AMD EPYC).", "Our DFT code, r²SCAN single point with density of states, 2 runs (6 atoms, 216 k-points, 1,728-point k-mesh for the density of states, spin-polarised): 12 to 14 s each on 16 vCPUs (AMD EPYC).", "Our DFT code, r²SCAN+SOC single point with density of states (6 atoms, 216 k-points, 1,728-point k-mesh for the density of states): 41 s on 16 vCPUs (AMD EPYC).", "Together these used 64 vCPU-minutes."]}}